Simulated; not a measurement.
{"formula": "Zr2AlSi2", "space_group": "C2/c", "property": "orbital make-up of the electronic states", "method": {"name": "r²SCAN, with Löwdin's projections of the states", "program": "our DFT code", "known_error": "In our tests on 61 crystals, our DFT code and VASP agreed within 0.05 eV on a centre and 1 point on a share nine times in ten, but another choice of orbitals often changes a share by 10 to 60% of itself, and typically moves a centre by 0.1 eV, or by 0.3 for an early metal's d and 0.7 for a metal's p."}, "notes": ["Our DFT code projects the states on free atoms' orbitals, made orthogonal by Löwdin's method, and our own script averages over energy, so counts and shares are approximate.", "A shell's centre is the mean energy of the middle 80% of its filled states, over all its element's atoms, and its marks are the means around their 10% and 90% points. Its count includes its share of the bonds, so a formally empty shell has one too.", "Energies are from the Fermi level, and states are counted down to −17 eV. A shell may have gaps between its marks, so its centre is a mean and needn't be a level. Weight in a distant band can pull a mark far out, and the centre too.", "Densities of states are of both spins, and are converged to about 5%, except beside narrow peaks and in dips. Those at the Fermi level are averaged over about 0.1 eV, so beside a steep edge they take in its tail.", "The rest of the states lies in shells that aren't named, such as most elements' outer s, or in no orbital, as between the atoms. Most metals' empty p shells aren't projected on, so their neighbours' counts and shares take in part of that weight."], "values": {"filled_shells": {"Zr 4d": {"electrons_per_atom": 3.3, "centre_eV": -2.63, "lower_mark_eV": -6.6, "upper_mark_eV": -0.7}, "Al 3p": {"electrons_per_atom": 2.2, "centre_eV": -4.65, "lower_mark_eV": -10.0, "upper_mark_eV": -1.6}, "Si 3p": {"electrons_per_atom": 2.9, "centre_eV": -4.19, "lower_mark_eV": -8.2, "upper_mark_eV": -1.9}}, "states_at_the_fermi_level_per_eV_per_atom": 0.42, "mean_states_per_eV_per_atom_in_ranges_from_the_fermi_level": {"−1.5 to 0 eV": 0.31, "−0.3 to 0 eV": 0.38, "0 to 0.3 eV": 0.47, "0 to 1.5 eV": 0.56}, "shares_at_the_fermi_level_percent": {"Zr 4d": 70, "Si 3p": 13, "Al 3p": 7, "the rest": 11}, "states_at_the_fermi_level_per_eV_per_atom_of_its_element": {"Zr 4d": 0.73, "Al 3p": 0.14, "Si 3p": 0.13}}, "structure": {"cell": {"a": 9.279, "b": 5.232, "c": 7.253, "beta": 105.14}, "sites": [["Zr", "8f", 0.149, 0.136, 0.1467], ["Al", "4e", 0, 0.6853, 0.25], ["Si", "8f", 0.1379, 0.3653, 0.4979]], "relaxed_in": "r²SCAN", "starting_structure": "a calculated one from the Alexandria database"}, "ground_state": {"method": "r²SCAN", "program": "our DFT code", "energy_above_hull_meV_per_atom": 22, "magnetic_order": "none"}, "notes_on_the_results": {"notes": ["Within 1.5 eV of the Fermi level the density of states, per eV and atom and averaged over about 0.1 eV, is highest (0.65) at +1.00 eV. Within 1.5 eV of the Fermi level it is lowest (0.16) at −0.60 eV.", "The remaining notes are on the crystal's structure and ground state.", "Another structure of this formula, one from Alexandria in space group Immm, lies 18 meV per atom below the crystal."]}, "run_times": {"this_property": ["Our DFT code, r²SCAN single point with density of states (10 atoms, 320 k-points, 2,250-point k-mesh for the density of states): 25 s on 16 vCPUs (AMD EPYC)."]}}